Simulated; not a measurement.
{"formula": "Y2NiPtGa4", "space_group": "Amm2", "property": "relaxed structure and formation energy", "method": {"name": "r²SCAN", "program": "dft", "known_error": "On alloys and other crystals with few anions or none in our tests, it missed measured formation enthalpies by 0.05 eV per atom and volumes by 1.5% on average. Its competing phases and elements may have used any of our builds. Put on one zero, their energies agreed within 0.13 meV per atom in nine of ten, but about one magnetic run in fifty ended in another state."}, "notes": ["A learned potential took the relaxation's first steps, and DFT finished it. No distortion of lower symmetry was looked for, except any that an order of spins or orbitals brings, so the crystal may be unstable against one.", "The values with spin–orbit coupling rest on a further run, with no atom moved. All the others leave it out.", "The hull is built from a list of measured and predicted phases of these elements, in the same method. Most of those were relaxed by a learned potential and then loosely by DFT, which in a few left the potential's cell as it was.", "In our tests the cohesive energies of 22 transition metals missed by 0.4 eV per atom on average, and a compound carries its elements' errors in proportion.", "The states at the Fermi level are averaged over about 0.1 eV.", "A label such as Y1 counts that element's sites, in the structure's order.", "The formation energy is relative to hcp Y (ferromagnetic in r²SCAN, unlike the real metal; the moments lower that metal by about 40 meV per Y atom), ferromagnetic fcc Ni, fcc Pt and α-Ga.", "Our list of phases has no other structure of this formula, so none was compared."], "structure": {"cell": {"a": 6.637, "b": 4.238, "c": 10.105}, "sites": [["Y", "2a", 0, 0, 0], ["Y", "2b", 0.5, 0, 0.1576], ["Ni", "2a", 0, 0, 0.2841], ["Pt", "2b", 0.5, 0, 0.8712], ["Ga", "4c", 0.1886, 0, 0.7134], ["Ga", "4c", 0.2953, 0, 0.4384]], "relaxed_in": "r²SCAN", "before_relaxation": {"source": "a calculated one from the Open Quantum Materials Database", "space_group": "Amm2", "cell": {"a": 6.711, "b": 4.258, "c": 10.173}, "sites": [["Y", "2a", 0, 0, 0], ["Y", "2b", 0.5, 0, 0.156], ["Ni", "2a", 0, 0, 0.286], ["Pt", "2b", 0.5, 0, 0.8697], ["Ga", "4c", 0.1891, 0, 0.7121], ["Ga", "4c", 0.2952, 0, 0.4402]]}}, "values": {"formation_energy_eV_per_atom": -0.843, "energy_above_hull_meV_per_atom": 19, "cohesive_energy_eV_per_atom": 4.58, "band_gap_eV": 0.0, "states_at_fermi_level_per_eV_per_atom": 0.36, "unenhanced_sommerfeld_coefficient_mJ_per_K2_per_mol_of_atoms": 0.85, "density_g_per_cm3": 8.3, "volume_Å3_per_atom": 17.76, "magnetic_order": "none", "formation_energy_with_spin_orbit_eV_per_atom": -0.841, "band_gap_with_spin_orbit_eV": 0.0, "states_at_fermi_level_with_spin_orbit_per_eV_per_atom": 0.36, "dimensions_of_bonding": 3, "is_polar": true, "nearest_neighbours_Å": {"Ga–Ga": 2.5, "Ni–Ga": 2.5, "Pt–Ga": 2.61, "Y–Ni": 2.87, "Y–Pt": 2.89}, "neighbours": {"Y1": "3 Ni (1 at 2.87 and 2 at 3.04 Å), 10 Ga (4 at 2.95, 2 at 3.15 and 4 at 3.27 Å), 2 Pt at 3.56 Å and 2 Y at 3.68 Å", "Y2": "3 Pt (1 at 2.89 and 2 at 3.02 Å), 10 Ga (4 at 3.01, 2 at 3.15 and 4 at 3.35 Å), 2 Ni at 3.56 Å and 2 Y at 3.68 Å", "Ni": "6 Ga (2 at 2.50 and 4 at 2.56 Å) and 3 Y (1 at 2.87 and 2 at 3.04 Å)", "Pt": "6 Ga at 2.61 Å and 3 Y (1 at 2.89 and 2 at 3.02 Å)", "Ga1": "4 Ga (1 at 2.50, 1 at 2.87 and 2 at 3.19 Å), 2 Ni at 2.56 Å, 1 Pt at 2.61 Å and 5 Y (2 at 3.01, 1 at 3.15 and 2 at 3.27 Å)", "Ga2": "1 Ni at 2.50 Å, 2 Pt at 2.61 Å, 4 Ga (1 at 2.72, 1 at 2.87 and 2 at 3.19 Å) and 5 Y (2 at 2.95, 1 at 3.15 and 2 at 3.35 Å)"}, "lowest_mixture_of_other_formulas": [{"formula": "YNiGa2", "space_group": "Cmmm", "share_of_atoms": 0.5, "formation_energy_eV_per_atom": -0.708, "structure_is_by_analogy": true}, {"formula": "YPtGa2", "space_group": "Cmcm", "share_of_atoms": 0.5, "formation_energy_eV_per_atom": -1.015, "structure_is_by_analogy": true}], "energy_above_that_mixture_meV_per_atom": 19}, "notes_on_the_results": {"notes": ["The YNiGa₂ in the mixture lies 14 meV per atom below a measured form, which is in space group Cmcm (COD 1523101).", "No lower state came from starting with parallel or opposed spins."]}, "run_times": {"relaxation_and_ground_state": ["The learned potential PET-OMat, first guess at the structure, which DFT may not use (8 atoms): 12 s on 4 vCPUs (AMD EPYC).", "r²SCAN single point, 9 runs (8 atoms): from 12 s (240 k-points, light settings) to 30 s (600 k-points) on 4 vCPUs (AMD EPYC), summing to 2.8 min.", "r²SCAN single point, 4 runs (16 atoms, spin-polarised, light settings): from 18 s (120 k-points) to 30 s (150 k-points) on 16 vCPUs (AMD EPYC), summing to 96 s.", "r²SCAN relaxation, 2 runs (8 atoms): 13 s (300 k-points, 6 steps) and 19 s (600 k-points, 5 steps) on 16 vCPUs (AMD EPYC).", "r²SCAN single point with band energies (8 atoms, 288 k-points, bands at 261 k-points): 15 s on 16 vCPUs (AMD EPYC).", "r²SCAN single point with density of states (8 atoms, 144 k-points, 1,152-point k-mesh for the density of states): 23 s on 4 vCPUs (AMD EPYC).", "r²SCAN+SOC single point with density of states (8 atoms, 144 k-points, 1,152-point k-mesh for the density of states): 31 s on 16 vCPUs (AMD EPYC).", "Together these used 60 vCPU-minutes."]}}